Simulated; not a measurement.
{"material": "amorphous SiO₂/largely crystalline HfO₂ with an oxide layer of 75% Ga and 25% Y", "family": "dipole layers between amorphous silica and largely crystalline hafnia", "design": {"dopant": "Ga", "codopant": "Y", "share": 25}, "added_cations_1e14_per_cm2": {"Ga": 5.44, "Y": 1.81}, "method": "Learned potentials made this structure. NEP89 quenched the two films, and PET-MAD relaxed them, and then, with every mass set to 25 u, melted the middle of the stack at 5000 K, held it at 3200 K for 4.5 ps, cooled it to 1400 K in 9 ps and then to 100 K, and relaxed it. r²SCAN at 500 eV (PAW, Γ point, dipole correction) then relaxed it for up to 12 steps, towards 0.12 eV/Å. Atoms tagged 0 stayed where the potentials put them, and those tagged 2 moved as one body. The undoped stacks' and crystalline oxides' values were calculated beforehand in the DFT code, with the same PAW files. A threshold shift is the vacuum step of a blank, which is the same stack with a layer of HfO₂, less this stack's.", "check_against_measurements": "This method missed its check: for six elements, differences between mean shifts were 0.32 V off, where 0.25 was allowed and predicting no change gives 0.44. That supports a large change's direction, and not its size. The other quantities are unchecked. No measured shift was compared for Ga. Measured with Y alone, in other stacks: −0.14 V for 0.1 nm of its oxide, and −0.22 V for 0.7 nm (Zheng et al., IEEE Transactions on Electron Devices, 2022).", "limits": "There is no silicon channel, gate metal or fixed charge, and the layer was put at the interface by hand. The potentials have no explicit long-range electrostatics. PET-MAD's energies favour large dipoles more than r²SCAN's do, so it probably exaggerates differences between layers. The slab's free faces can set its gap. The melt's height is fixed by an assumed volume for each oxide, which the added thickness mostly repeats.", "note": "This is one small glass. Its step scatters from glass to glass by 0.6 to 1.2 V, depending on the layer, so only the mean of many is a prediction. A state's shares are as the DFT code divides it among the atoms, and another division would give other shares.", "zero_of_the_shifts": "The blank only adds HfO₂ to HfO₂, which should shift nothing, yet its vacuum step lies 0.26 ± 0.05 V from that of the stack with no layer, for an unknown cause. So the zero of these shifts is unsure by about that much, and those from the blank were mostly more negative than the measured ones. This layer's mean shift is negative from the blank and positive from the stack with no layer, so the calculation doesn't show which way it moves a threshold.", "threshold_shift_of_all_cells_V": {"mean": -0.03, "standard_error": 0.063, "cells": 128, "mean_from_the_stack_with_no_layer": 0.234}, "r2SCAN": {"vacuum_step_hafnia_less_silica_eV": -0.85, "slab_gap_eV": 3.891, "highest_filled_state_shares": {"O": 0.94, "Si": 0.0, "Hf": 0.05, "Ga": 0.0, "Y": 0.0}, "lowest_empty_state_shares": {"O": 0.54, "Si": 0.03, "Hf": 0.27, "Ga": 0.14, "Y": 0.01}, "threshold_shift_V": -0.65, "largest_force_left_eV_per_angstrom": 0.067, "dopants": {"Ga": {"effective_coordination_number": 3.89, "oxygen_bond_angstrom": 1.867, "share_of_its_oxygens_on_Si": 0.52, "share_of_its_oxygens_on_Hf": 0.57}, "Y": {"effective_coordination_number": 5.21, "oxygen_bond_angstrom": 2.264, "share_of_its_oxygens_on_Si": 0.18, "share_of_its_oxygens_on_Hf": 0.91}}, "Si_O_Si_bridges": 40, "oxygens_on_one_Si": 15, "O_O_bonds": 0}, "structure_from_the_learned_potentials": {"cell_angstrom": [10.5, 10.5, 29.0], "elements": "O Si O O O O Si O O O Si O O O Si O O Si O Si O Si O O O Si O Si Si O Si Si O O O O Si O O O O O Si O O O O O Si Si Si Si O O O O O O O O Si O O Si Si Si O O Si O Si O O Hf O Hf Hf Hf Hf O Hf O Hf Hf O O Hf O Hf O Hf O Hf O O Hf O O O Hf O Hf O O O O O O O O O O Hf O O O O O O O O O O O Hf Hf Hf O Hf O O Hf O O O O Hf O Hf O Hf O O O O O Ga O Y Ga O Ga O O Y Ga O Ga O Ga O O O O", "tags": "01010000100110100100010101110100001000111101111011010101101111101001001111221122122112121211222211111221222112212122211112221221111212111222212111111111111111111111", "positions_angstrom": [[2.121, 7.28, 5.419], [6.359, 8.958, 10.097], [10.264, 1.556, 8.154], [3.515, 3.607, 15.296], [2.691, 8.242, 7.908], [8.355, 8.876, 6.973], [4.831, 10.38, 6.303], [0.05, 10.174, 6.193], [5.833, 1.05, 11.787], [6.27, 8.581, 8.541], [0.687, 0.964, 6.93], [0.049, 9.249, 11.661], [1.49, 2.45, 10.062], [10.127, 7.461, 5.79], [0.898, 7.893, 11.651], [0.096, 8.623, 8.206], [5.405, 4.219, 6.569], [4.635, 5.173, 10.214], [1.073, 3.748, 7.759], [0.381, 2.865, 8.913], [3.674, 9.359, 5.724], [9.063, 3.359, 11.182], [3.021, 3.514, 5.896], [6.699, 7.808, 11.186], [0.8, 4.905, 5.435], [3.394, 7.87, 16.265], [6.086, 3.486, 13.502], [2.87, 2.82, 10.829], [0.868, 6.426, 6.003], [8.107, 2.09, 10.878], [1.425, 3.586, 6.183], [3.498, 0.993, 8.525], [4.831, 1.484, 5.828], [4.603, 10.494, 7.895], [7.418, 10.161, 10.288], [6.742, 6.724, 6.812], [9.913, 8.779, 6.744], [4.023, 2.496, 8.127], [3.611, 1.221, 10.185], [3.129, 5.803, 13.233], [7.182, 8.498, 13.778], [8.144, 4.483, 11.872], [6.857, 8.356, 7.055], [4.11, 6.535, 10.907], [2.427, 8.153, 12.175], [9.746, 3.691, 9.728], [5.717, 4.423, 11.102], [1.055, 6.288, 7.621], [3.589, 7.056, 12.354], [6.623, 4.558, 12.442], [1.317, 7.613, 8.511], [6.365, 7.594, 12.786], [0.813, 2.128, 5.78], [0.312, 6.924, 12.843], [2.126, 0.716, 7.673], [3.447, 0.05, 12.49], [3.375, 4.151, 10.086], [6.137, 9.443, 6.059], [8.208, 0.292, 12.805], [1.171, 7.323, 10.114], [4.491, 0.28, 11.339], [10.274, 3.088, 12.21], [4.76, 7.977, 13.067], [5.452, 5.758, 7.182], [7.447, 0.765, 11.492], [3.242, 7.932, 6.391], [4.287, 6.706, 6.575], [4.853, 9.487, 10.473], [4.372, 2.923, 6.584], [5.309, 5.519, 8.789], [10.426, 2.577, 13.742], [6.48, 6.026, 13.095], [4.736, 1.133, 14.764], [6.023, 3.452, 19.422], [2.557, 3.425, 21.56], [4.308, 4.839, 22.046], [2.358, 8.762, 19.453], [9.836, 3.544, 19.279], [4.307, 10.086, 22.059], [6.062, 5.951, 21.766], [7.578, 5.966, 18.063], [9.556, 3.421, 21.564], [0.807, 4.836, 22.046], [2.347, 3.422, 19.338], [2.941, 7.606, 17.8], [2.557, 0.699, 21.763], [9.752, 8.557, 19.332], [4.306, 8.712, 23.531], [0.678, 9.882, 16.579], [7.803, 3.464, 23.519], [3.565, 10.152, 14.398], [5.534, 6.875, 18.68], [9.558, 2.17, 23.148], [2.557, 8.673, 21.576], [4.304, 3.467, 23.517], [0.808, 10.084, 22.059], [8.557, 2.501, 17.992], [0.912, 7.31, 19.576], [0.118, 1.337, 16.49], [0.941, 6.027, 17.893], [0.311, 1.001, 13.691], [7.809, 4.837, 22.049], [0.807, 6.271, 23.577], [4.439, 9.099, 16.018], [4.308, 1.028, 23.576], [6.054, 3.426, 21.562], [6.055, 8.674, 21.576], [0.864, 4.822, 19.902], [4.293, 4.23, 19.946], [0.808, 1.027, 23.578], [0.81, 3.465, 23.517], [4.314, 9.592, 19.733], [2.558, 7.418, 23.155], [2.805, 5.084, 18.065], [7.813, 6.27, 23.58], [9.557, 0.694, 21.768], [6.06, 0.699, 21.766], [0.73, 9.828, 19.994], [7.696, 0.699, 16.205], [9.057, 2.918, 14.581], [0.743, 2.246, 19.698], [9.559, 5.949, 21.762], [9.556, 8.67, 21.574], [4.307, 6.272, 23.575], [6.184, 8.559, 19.474], [7.806, 10.084, 22.061], [6.058, 2.175, 23.146], [7.768, 4.426, 19.861], [1.822, 2.535, 16.256], [6.35, 9.62, 17.778], [10.034, 9.01, 14.822], [2.558, 2.175, 23.145], [0.847, 3.722, 17.598], [2.556, 5.951, 21.761], [5.99, 4.568, 17.721], [3.184, 2.25, 17.879], [7.712, 0.62, 18.246], [7.808, 1.025, 23.581], [9.559, 7.417, 23.155], [0.808, 8.712, 23.531], [6.059, 7.42, 23.157], [7.82, 9.955, 19.953], [7.803, 8.711, 23.533], [2.176, 8.44, 15.257], [1.219, 6.015, 15.681], [7.618, 7.015, 16.496], [4.464, 5.704, 17.703], [4.036, 6.4, 15.91], [4.308, 0.396, 17.609], [8.932, 2.057, 16.123], [2.31, 0.578, 15.607], [9.854, 10.092, 13.102], [7.991, 7.457, 19.382], [2.22, 10.05, 17.897], [7.707, 8.968, 15.719], [2.759, 5.223, 14.886], [9.382, 9.933, 17.824], [4.482, 2.767, 13.889], [3.313, 2.726, 12.34], [0.581, 7.394, 14.586], [1.131, 3.327, 14.533], [9.505, 5.366, 18.081], [0.184, 7.954, 17.349], [5.94, 1.59, 18.778]]}, "structure_after_r2SCAN": {"cell_angstrom": [10.5, 10.5, 29.0], "elements": "O Si O O O O Si O O O Si O O O Si O O Si O Si O Si O O O Si O Si Si O Si Si O O O O Si O O O O O Si O O O O O Si Si Si Si O O O O O O O O Si O O Si Si Si O O Si O Si O O Hf O Hf Hf Hf Hf O Hf O Hf Hf O O Hf O Hf O Hf O Hf O O Hf O O O Hf O Hf O O O O O O O O O O Hf O O O O O O O O O O O Hf Hf Hf O Hf O O Hf O O O O Hf O Hf O Hf O O O O O Ga O Y Ga O Ga O O Y Ga O Ga O Ga O O O O", "tags": "01010000100110100100010101110100001000111101111011010101101111101001001111221122122112121211222211111221222112212122211112221221111212111222212111111111111111111111", "positions_angstrom": [[2.121, 7.28, 5.419], [6.378, 8.917, 10.097], [10.264, 1.556, 8.154], [3.635, 3.385, 15.132], [2.691, 8.242, 7.908], [8.355, 8.876, 6.973], [4.831, 10.38, 6.303], [0.05, 10.174, 6.193], [5.893, 1.041, 11.751], [6.27, 8.581, 8.541], [0.687, 0.964, 6.93], [0.042, 9.214, 11.552], [1.472, 2.424, 10.068], [10.127, 7.461, 5.79], [0.862, 7.846, 11.594], [0.096, 8.623, 8.206], [5.405, 4.219, 6.569], [4.584, 5.154, 10.176], [1.073, 3.748, 7.759], [0.381, 2.865, 8.913], [3.674, 9.359, 5.724], [9.075, 3.391, 11.127], [3.021, 3.514, 5.896], [6.642, 7.697, 11.124], [0.8, 4.905, 5.435], [3.523, 7.558, 16.013], [6.188, 3.326, 13.421], [2.867, 2.806, 10.811], [0.868, 6.426, 6.003], [8.254, 2.008, 10.94], [1.425, 3.586, 6.183], [3.498, 0.993, 8.525], [4.831, 1.484, 5.828], [4.603, 10.494, 7.895], [7.468, 10.085, 10.335], [6.742, 6.724, 6.812], [9.913, 8.779, 6.744], [4.023, 2.496, 8.127], [3.637, 1.238, 10.161], [3.048, 5.675, 13.028], [7.117, 8.428, 13.66], [8.068, 4.476, 11.737], [6.857, 8.356, 7.055], [4.069, 6.549, 10.806], [2.382, 8.126, 12.159], [9.711, 3.701, 9.656], [5.618, 4.358, 11.082], [1.055, 6.288, 7.621], [3.515, 6.983, 12.261], [6.579, 4.472, 12.381], [1.317, 7.613, 8.511], [6.304, 7.484, 12.719], [0.813, 2.128, 5.78], [0.263, 6.837, 12.729], [2.126, 0.716, 7.673], [3.486, 0.03, 12.397], [3.307, 4.153, 10.049], [6.137, 9.443, 6.059], [8.241, 0.2, 12.845], [1.181, 7.269, 10.086], [4.542, 0.3, 11.278], [10.333, 3.342, 12.131], [4.692, 7.89, 13.002], [5.452, 5.758, 7.182], [7.516, 0.705, 11.524], [3.242, 7.932, 6.391], [4.287, 6.706, 6.575], [4.889, 9.493, 10.441], [4.372, 2.923, 6.584], [5.309, 5.519, 8.789], [10.523, 2.658, 13.58], [6.387, 5.924, 13.057], [4.84, 0.854, 14.696], [6.245, 3.196, 19.109], [2.766, 3.131, 21.25], [4.516, 4.545, 21.736], [2.543, 8.495, 19.15], [10.038, 3.297, 19.011], [4.516, 9.792, 21.749], [6.271, 5.657, 21.456], [7.799, 5.694, 17.706], [9.765, 3.127, 21.254], [1.016, 4.542, 21.736], [2.558, 3.146, 19.05], [3.017, 7.288, 17.528], [2.766, 0.405, 21.453], [9.928, 8.288, 19.048], [4.515, 8.418, 23.221], [0.833, 9.678, 16.381], [8.012, 3.169, 23.209], [3.682, 9.844, 14.204], [5.714, 6.608, 18.28], [9.767, 1.876, 22.838], [2.765, 8.379, 21.266], [4.513, 3.173, 23.207], [1.017, 9.79, 21.749], [8.701, 2.264, 17.792], [1.071, 7.049, 19.309], [0.244, 1.136, 16.216], [1.161, 5.766, 17.641], [0.387, 1.103, 13.37], [8.018, 4.543, 21.739], [1.016, 5.977, 23.267], [4.555, 8.808, 15.84], [4.517, 0.734, 23.266], [6.263, 3.132, 21.252], [6.264, 8.38, 21.266], [1.094, 4.555, 19.607], [4.514, 3.95, 19.633], [1.017, 0.732, 23.268], [1.019, 3.171, 23.207], [4.522, 9.289, 19.423], [2.767, 7.124, 22.845], [3.017, 4.783, 17.765], [8.022, 5.976, 23.27], [9.766, 0.4, 21.458], [6.268, 0.405, 21.456], [0.922, 9.56, 19.683], [7.856, 0.515, 15.97], [9.203, 2.932, 14.494], [0.942, 1.983, 19.392], [9.768, 5.655, 21.452], [9.764, 8.376, 21.264], [4.516, 5.978, 23.265], [6.37, 8.246, 19.156], [8.015, 9.79, 21.751], [6.267, 1.88, 22.836], [7.962, 4.191, 19.573], [2.001, 2.259, 16.025], [6.579, 9.349, 17.48], [10.192, 8.956, 14.627], [2.767, 1.881, 22.835], [1.032, 3.46, 17.327], [2.765, 5.657, 21.451], [6.214, 4.276, 17.379], [3.345, 1.952, 17.572], [7.888, 0.371, 18.005], [8.017, 0.731, 23.271], [9.768, 7.123, 22.845], [1.017, 8.418, 23.221], [6.268, 7.126, 22.847], [8.005, 9.663, 19.661], [8.012, 8.417, 23.223], [2.311, 8.182, 15.03], [1.283, 5.813, 15.475], [7.933, 6.77, 16.168], [4.67, 5.372, 17.304], [4.146, 6.113, 15.606], [4.539, 0.127, 17.315], [9.067, 1.881, 15.913], [2.346, 0.308, 15.281], [9.956, 10.111, 13.003], [8.169, 7.174, 19.048], [2.44, 9.797, 17.618], [7.918, 8.78, 15.524], [2.625, 4.838, 14.559], [9.556, 9.713, 17.571], [4.632, 2.502, 13.811], [3.387, 2.678, 12.292], [0.664, 7.244, 14.461], [1.3, 3.328, 14.35], [9.714, 5.107, 17.812], [0.34, 7.731, 17.084], [6.111, 1.323, 18.516]]}, "run_times": ["melt and quench of 2 cells with the learned potential PET-MAD, 64 runs (164 atoms): 2,656 to 9,174 s each on 4 vCPUs (AMD EPYC, Intel Xeon).", "r²SCAN relaxation, 128 runs (164 atoms): 116 to 869 s each on 16 vCPUs (AMD EPYC, Intel Xeon).", "HSE06 single point, 4 runs (164 atoms): 796 to 1,583 s each on 16 vCPUs (Intel Xeon)."]}